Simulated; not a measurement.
{"formula": "LaAuGe", "space_group": "P6_3mc", "property": "surface energy and work function", "of": {"face": "(1 0 -1 0)", "termination": "Au (out of AuGe), with Ge (out of AuGe) at 1.29 Å and 2 La at 2.59 Å beneath it as cut"}, "method": {"name": "r²SCAN on a slab", "program": "dft", "known_error": "In our r²SCAN tests, work functions were 0.2 eV too low on average and up to 0.7 (37 faces of 16 crystals), and five elements' mean surface energies within 21% of measurement; compounds' are untested."}, "notes": ["The surface stress is rough: in our test on one face of a metal, it went from 0.8 to 1.9 N/m with the mesh and the thickness.", "The cut isn't flat, but goes round some atoms.", "The cut breaks 21.6 La–Au (3.25 to 3.37 Å), 10.8 La–Ge (3.21 to 3.42 Å) and 5.4 Au–Ge (2.60 Å) bonds per nm², for the two new faces together.", "The slab is bare and stoichiometric. A learned potential (PET-OMat) chose its cut and starting positions, from which r²SCAN relaxed it. A reconstruction may have been missed, and no other thickness was tried.", "The values leave out spin–orbit coupling."], "structure": {"cell": {"a": 4.484, "c": 8.246}, "sites": [["La", "2a", 0, 0, 0], ["Au", "2b", "1/3", "2/3", 0.2392], ["Ge", "2b", "1/3", "2/3", 0.7705]], "relaxed_in": "r²SCAN", "starting_structure": "a measured one from the Crystallography Open Database", "slab": {"atoms": 24, "thickness_A": 15.5, "surface_cell": {"a": 4.48, "b": 8.25, "gamma": 90.0}}}, "values": {"surface_energy_J_per_m2": 1.25, "work_function_eV": 3.92, "tensile_surface_stress_averaged_over_directions_N_per_m": 0.0, "outer_atoms_move_out_from_slab_middle_A": {"Au": -0.4}}, "ground_state": {"method": "r²SCAN", "program": "dft", "energy_above_hull_meV_per_atom": 0, "magnetic_order": "none"}, "notes_on_the_results": {"notes": ["Another cut of this face gives 1.32 J/m²."]}, "run_times": {"this_property": ["The learned potential PET-OMat, first guess at the structure, which DFT may not use (6 atoms): 7 s on 4 vCPUs (Intel Xeon).", "The learned potential PET-OMat, screening and relaxations of candidate slabs, 3 runs (at most 112 atoms): from 24 s (1 face) to 4.3 min (13 faces) on 16 vCPUs (AMD EPYC), summing to 5.7 min.", "r²SCAN relaxation in a fixed cell (30 atoms, 36 k-points, cell with vacuum, 8 steps): 7 s on one H100 GPU.", "r²SCAN relaxation in a fixed cell, 5 runs (cell with vacuum): from 22 s (12 atoms, 81 k-points, 4 steps) to 9.6 min (60 atoms, 20 k-points, 10 steps) on 16 vCPUs, summing to 14 min.", "r²SCAN single point, 5 runs: from 39 s (6 atoms, 1,352 k-points) to 7.8 min (30 atoms, 65 k-points, cell with vacuum) on 4 vCPUs (Intel Xeon), summing to 15 min.", "r²SCAN single point, 5 runs: from 54 s (12 atoms, 728 k-points) to 2.9 min (60 atoms, 35 k-points, cell with vacuum) on 16 vCPUs, summing to 7.8 min.", "r²SCAN single point (12 atoms, 805 k-points): 6 s on one H100 GPU.", "Together these used 8.5 vCPU-hours and 14 s of an H100.", "These runs were for 6 cuts of its faces together."]}}